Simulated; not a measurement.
{"material": "amorphous Sb₂₂Se₇₈", "family": "infrared chalcogenide glasses", "design": {"base": "Se", "second": "Sb", "second_percent": 22, "third": null, "third_percent": 0, "fourth": null, "fourth_percent": 0}, "nominal_atomic_percent": {"Sb": 22.0, "Se": 78.0}, "method": "One cell of this glass, which learned potentials quenched from the melt and DFT then relaxed. One cell's values scatter about the glass's. The melts were cooled under a load, which was chosen to bring six trial glasses near their measured densities. So fast a quench leaves more disorder than a real glass has, and the composition may really crystallise or unmix. VASP then calculated the cells in r²SCAN+rVV10 at one k-point, without spin. A cell counts as relaxed if no force is over 0.15 eV/Å. A learned potential proposes how the ions follow a strain or a field, and directions in which it slides are pinned. That can leave one cell's modulus a fifth too high. The moduli are Voigt's averages, an upper bound. Neighbours are counted within 0.4 Å of the sum of their covalent radii but not across four-membered rings, and their means are over the atoms. The mean bond length averages each kind of bond's median. The formation energy is from the elements' crystals and molecules, whose runs had their own cutoff and k-meshes, with no correction. The electrons' responses are plain r²SCAN's. The spectrum is of independent electrons on a finer mesh, with the empty bands raised by HSE06's shift. Tauc's line is fitted where α is 100,000 to 400,000 per cm. The index is at 1550 nm, from that spectrum alone. The index leaves out the defects' absorption, below the Tauc gap or under 0.25 eV in r²SCAN. A nearly gapless cell's index can be a fifth from the others'.", "check_against_measurements": {"summary": "Against measurements on chalcogenide films and glasses, this method's mean error, and its root-mean-square error in a change, were: density 3% low and 4% (32 cases, and 1 with no value); Young's modulus 14% low and 20% (32 cases); index 7% high and 11% (18 cases); dielectric constant κ 4% high and 24% (8 cases, and 2 with no value); Tauc gap 22% low and 29% (27 cases). Over amorphous materials of all sorts, they were 1% high and 2% for 50 bond lengths, and 1% high and 13% for 53 coordination numbers. Between like materials the Tauc gap did no better than predicting no change. There were too few cases to judge dielectric constant κ. No formation energy or thermal conductivity was compared.", "properties": {"density": {"bar": "met", "least_change_taken_as_resolved": "10%"}, "Young's modulus": {"bar": "missed, with an error in a change of 20%, against a bar of 13% and 44% for predicting no change", "least_change_taken_as_resolved": "22%"}, "refractive index": {"bar": "missed, with an error in a change of 11%, against a bar of 3.5% and 22% for predicting no change", "least_change_taken_as_resolved": "13%"}, "mean bond length": {"bar": "missed, with an error in a change of 2.7% among films, against a bar of 2% and 22% for predicting no change", "least_change_taken_as_resolved": "4%"}, "mean coordination number": {"bar": "missed, with an error in a change of 13% (15% among films), against a bar of 10% and 69% for predicting no change", "least_change_taken_as_resolved": "17%"}}, "failed": {"Tauc gap, between like materials": "an error in a change of 29%, against a bar of 9% and 24% for predicting no change"}}, "atoms_in_the_cell": {"Sb": 22, "Se": 78}, "density_g_per_cm3": 4.729, "youngs_modulus_gpa": 15.166, "mean_bond_length_angstrom": 2.527, "formation_energy_ev_per_atom": -0.061, "bulk_modulus_gpa": 11.964, "shear_modulus_gpa": 5.884, "failures": [], "structure_from_the_learned_potential": {"cubic_cell_side_angstrom": 14.297, "positions_angstrom": {"Sb": [[3.431, 9.46, 4.044], [7.653, 3.517, 12.515], [12.995, 5.531, 12.142], [2.929, 5.418, 13.113], [13.233, 10.786, 9.562], [6.736, 0.024, 4.287], [9.008, 7.402, 11.632], [1.663, 8.371, 10.446], [4.341, 13.95, 12.552], [2.652, 13.742, 4.036], [1.7, 4.73, 2.065], [12.88, 9.884, 1.231], [4.775, 2.289, 9.907], [4.932, 11.617, 0.978], [10.78, 12.999, 2.088], [4.078, 2.018, 1.308], [1.979, 11.574, 7.125], [1.073, 11.486, 12.684], [8.512, 5.419, 1.359], [13.621, 5.819, 8.358], [11.043, 2.845, 11.123], [8.187, 0.45, 11.166]], "Se": [[4.653, 11.526, 7.501], [1.621, 0.09, 12.378], [3.435, 8.185, 7.507], [1.599, 2.483, 0.724], [1.387, 6.476, 5.589], [10.084, 9.463, 10.265], [6.365, 8.075, 3.214], [13.264, 11.887, 7.056], [5.792, 5.743, 10.083], [8.127, 7.873, 7.569], [1.672, 7.565, 3.516], [6.473, 8.793, 14.154], [7.657, 2.923, 1.877], [5.082, 2.801, 12.453], [11.512, 10.762, 3.2], [11.598, 5.9, 9.934], [3.692, 7.721, 12.274], [4.617, 9.674, 8.919], [3.276, 9.643, 1.44], [2.304, 14.094, 6.66], [14.058, 9.066, 12.108], [8.79, 12.68, 8.308], [10.481, 4.627, 12.983], [4.972, 14.025, 9.988], [10.439, 7.154, 5.123], [4.458, 11.354, 12.64], [11.316, 2.383, 2.658], [14.056, 8.809, 8.165], [9.947, 0.421, 8.441], [8.738, 12.78, 5.206], [1.098, 2.762, 4.883], [7.104, 9.694, 6.463], [1.48, 11.075, 4.554], [1.403, 0.416, 10.055], [8.558, 8.425, 1.135], [10.297, 8.573, 8.102], [7.82, 4.495, 10.073], [0.526, 11.621, 1.458], [10.5, 0.619, 12.361], [6.941, 5.812, 3.424], [7.266, 1.88, 7.552], [13.427, 14.176, 7.583], [4.15, 5.166, 1.195], [7.899, 9.547, 4.275], [10.258, 8.283, 13.8], [4.674, 4.961, 8.193], [3.19, 13.646, 1.015], [7.246, 3.734, 6.096], [4.02, 1.875, 3.886], [0.83, 6.27, 0.136], [7.09, 0.046, 13.573], [5.132, 12.33, 4.157], [8.197, 12.3, 14.018], [1.064, 5.772, 10.351], [12.031, 14.249, 9.475], [8.458, 12.23, 10.649], [11.969, 6.193, 1.911], [12.492, 7.122, 3.999], [13.4, 3.161, 8.034], [12.777, 3.982, 1.694], [14.185, 14.277, 3.969], [13.524, 3.003, 11.76], [13.843, 13.779, 1.72], [9.423, 3.609, 5.25], [6.927, 5.779, 13.562], [2.668, 4.553, 5.543], [5.036, 6.716, 6.635], [10.51, 5.247, 6.511], [7.297, 9.351, 12.065], [2.193, 2.621, 9.873], [9.621, 1.856, 1.111], [13.107, 12.812, 12.799], [10.555, 14.096, 4.477], [11.63, 11.127, 13.546], [5.674, 0.438, 6.649], [8.227, 12.289, 2.067], [13.347, 3.488, 5.703], [1.378, 11.64, 10.054]]}}, "structure_relaxed_by_dft": {"cubic_cell_side_angstrom": 14.586, "positions_angstrom": {"Sb": [[3.684, 9.61, 4.189], [7.756, 3.611, 12.707], [13.147, 5.692, 12.37], [2.909, 5.384, 13.404], [13.643, 10.988, 9.632], [6.851, 0.139, 4.59], [9.109, 7.603, 11.838], [1.694, 8.544, 10.721], [4.34, 14.181, 12.89], [2.903, 14.125, 3.988], [1.58, 4.773, 2.103], [12.873, 10.105, 1.146], [4.941, 2.162, 10.109], [5.002, 11.744, 0.998], [10.875, 13.267, 2.118], [4.122, 2.199, 1.292], [2.286, 11.967, 7.19], [1.009, 11.696, 12.887], [8.639, 5.477, 1.341], [13.907, 5.919, 8.58], [11.232, 3.001, 11.29], [8.471, 0.495, 11.436]], "Se": [[4.956, 11.782, 7.475], [1.694, 0.146, 12.643], [3.577, 8.461, 7.659], [1.592, 2.483, 0.8], [1.433, 6.681, 5.759], [10.095, 9.614, 10.383], [6.4, 8.113, 3.15], [13.671, 12.076, 7.147], [5.766, 5.927, 10.507], [8.365, 7.905, 7.553], [1.958, 7.686, 3.677], [6.578, 8.932, 14.417], [7.925, 2.948, 1.971], [5.234, 2.768, 12.654], [11.517, 10.972, 3.146], [11.836, 6.087, 10.126], [3.752, 7.639, 12.61], [4.776, 9.987, 8.997], [3.369, 9.794, 1.585], [2.417, 14.478, 6.6], [14.377, 9.296, 12.371], [8.938, 12.925, 8.625], [10.626, 4.777, 13.136], [4.958, 14.164, 10.349], [10.79, 7.176, 5.182], [4.447, 11.581, 13.006], [11.615, 2.469, 2.773], [0.057, 8.942, 8.449], [10.231, 0.314, 8.572], [8.81, 13.114, 5.382], [1.158, 2.958, 5.14], [7.254, 9.689, 6.456], [1.833, 11.373, 4.665], [1.435, 0.535, 10.334], [8.722, 8.55, 1.07], [10.455, 8.699, 8.249], [7.818, 4.69, 10.324], [0.362, 11.657, 1.459], [10.772, 0.775, 12.592], [7.07, 5.893, 3.424], [7.567, 2.012, 7.695], [13.761, 14.362, 7.72], [4.106, 5.092, 1.303], [7.937, 9.595, 4.223], [10.371, 8.586, 14.006], [4.564, 5.207, 8.636], [3.323, 13.882, 1.149], [7.42, 3.892, 6.254], [4.077, 1.961, 3.898], [0.826, 6.311, 0.137], [7.271, 0.107, 13.767], [5.223, 12.737, 4.324], [8.109, 12.543, 14.293], [1.002, 5.975, 10.646], [12.341, 14.489, 9.58], [8.762, 12.553, 10.967], [12.094, 6.206, 1.842], [12.762, 7.114, 3.904], [13.767, 3.285, 8.337], [12.996, 4.043, 1.633], [0.171, 14.473, 3.806], [13.734, 3.17, 11.928], [14.253, 13.926, 1.622], [9.53, 3.715, 5.25], [6.98, 5.786, 13.891], [2.637, 4.709, 5.918], [5.131, 6.803, 6.989], [10.797, 5.232, 6.515], [7.347, 9.538, 12.338], [2.362, 2.679, 10.133], [9.93, 1.95, 1.208], [13.355, 13.079, 13.082], [10.602, 14.36, 4.505], [11.793, 11.411, 13.689], [5.807, 0.666, 6.959], [8.317, 12.663, 2.02], [13.674, 3.611, 5.985], [1.394, 11.932, 10.289]]}}, "run_times": ["melt and quench on a learned NEP in LAMMPS, and an anneal on PET-MAD-S 1.6, 6 runs (100 atoms): 1,025 to 1,076 s each on 4 vCPUs (AMD EPYC).", "r²SCAN+rVV10 relaxation in VASP, 6 runs (100 atoms): 773 to 2,644 s each on 16 vCPUs (AMD EPYC, Intel Xeon).", "r²SCAN response to a field in VASP, with no result, 2 runs: 68 to 123 s each on 16 vCPUs (AMD EPYC).", "r²SCAN+rVV10 elastic constants in VASP, 6 runs (100 atoms): 875 to 1,434 s each on 16 vCPUs (AMD EPYC, Intel Xeon).", "HSE06 levels in VASP, 4 runs (100 atoms): 169 to 318 s each on 16 vCPUs (AMD EPYC, Intel Xeon).", "r²SCAN optical spectrum in VASP, 4 runs (100 atoms): 424 to 683 s each on 16 vCPUs (AMD EPYC, Intel Xeon).", "r²SCAN response to a field in VASP, 2 runs (100 atoms): 3,685 to 4,119 s each on 16 vCPUs (AMD EPYC).", "r²SCAN+rVV10 force constants in VASP, 2 runs (100 atoms): 468 to 773 s each on 16 vCPUs (AMD EPYC)."]}